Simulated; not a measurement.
{"formula": "Ra2InSbO6", "space_group": "Fm-3m", "property": "electric field gradients and quadrupole couplings", "method": {"name": "r²SCAN", "program": "dft", "known_error": "In our tests on 74 crystals, 83 quadrupole couplings of various elements lay typically 10% from the measured ones, and within 25% four times in five, though small ones can be far off."}, "notes": ["The gradients are for atoms at rest. Vzz is the tensor's principal value of largest size. A coupling is the size of eQVzz/h, for the isotope's tabulated quadrupole moment Q (Stone, IAEA, INDC(NDS)-0833, 2021).", "Spin–orbit coupling is left out, which can move the gradients at and beside In and Sb. In our tests it moved some heavy elements' by next to nothing, and Bi's in Bi₂Se₃ by over half.", "The remaining notes are on the crystal's structure and ground state.", "Nearly all the compounds of Ra from which the hull is built are copies of like elements' compounds, so a missing competing phase is likelier than usual.", "The gap of an oxide of Zn, Cd, In or tetravalent Sn in r²SCAN is often half the real one."], "values": {"sites": {"Ra": {"Vzz_1e21_V_per_m2": 0.0}, "In": {"Vzz_1e21_V_per_m2": 0.0}, "Sb": {"Vzz_1e21_V_per_m2": 0.0}, "O": {"Vzz_1e21_V_per_m2": 12.0, "asymmetry": 0.0, "Vzz_axis": "along ⟨100⟩ (along its bonds to In and Sb)", "isotope": "17O", "quadrupole_coupling_size_MHz": 7.42, "highest_NQR_line_MHz": 2.23}}}, "structure": {"cell": {"a": 8.392}, "sites": [["Ra", "8c", 0.25, 0.25, 0.25], ["In", "4a", 0, 0, 0], ["Sb", "4b", 0.5, 0.5, 0.5], ["O", "24e", 0.2607, 0, 0]], "relaxed_in": "r²SCAN", "starting_structure": "a guess, made by putting other elements into another crystal's structure, with its cell estimated from like compounds, by learned potentials and a fit to DFT's volumes"}, "ground_state": {"method": "r²SCAN", "program": "dft", "energy_above_hull_meV_per_atom": 0, "magnetic_order": "none"}, "notes_on_the_results": {"notes": ["Among the atoms of O, Vzz lies along 3 different directions.", "By Löwdin's projections, O's p orbital along the axis of Vzz holds 1.49 electrons, and the two across it 1.78 each on average. These counts move charge from anions to cations, so they compare only between sites with like neighbours, and to about 0.03 electron. In our tests such counts followed large changes of a gradient, but not always those of about 10%."]}, "run_times": {"this_property": ["r²SCAN single point with electric field gradients (10 atoms, 7×7×7 k-mesh): 11 s on 4 vCPUs (Intel Xeon).", "r²SCAN single point (10 atoms, 7×7×7 k-mesh): 13 s on 4 vCPUs (Intel Xeon).", "Together these used 96 vCPU-seconds."]}}